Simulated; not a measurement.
{"formula": "YPdBi", "space_group": "F-43m", "property": "elastic stiffness", "method": {"name": "r²SCAN, from the stresses under strains of about 1% with the atoms relaxed, at 0 K", "program": "dft", "known_error": "In our tests of r²SCAN on semiconductors and insulators without moments, the bulk modulus was typically 6% from the measured one (167 crystals), and the shear modulus 4%, mostly too high (57)."}, "notes": ["The constants are the independent ones, in Voigt's notation.", "The first three moduli are a polycrystal's, as Hill's means of Reuss's and Voigt's bounds, and they give the sound speeds and the Debye temperature. The hydrostatic bulk modulus is a single crystal's, in the limit of zero pressure. The minimum conductivity is Cahill's estimate of what vibrations alone would carry in the same solid fully disordered, at high temperature, and isn't the crystal's.", "An elastically stable crystal can still have unstable vibrations.", "The values leave out spin–orbit coupling.", "The remaining notes are on the crystal's structure and ground state.", "The ground state's two gaps alone don't show whether spin–orbit coupling has inverted the bands.", "Without spin–orbit coupling, the gap in r²SCAN of a compound of Pb, Bi or Po can be far wider than the real one, as it is in PbTe and Bi₂Te₃.", "With spin–orbit coupling a gap in r²SCAN is usually too narrow, unless the bands are inverted, so it needn't be nearer the real one than the gap without."], "values": {"bulk_modulus_GPa": 86.5, "shear_modulus_GPa": 42.1, "young_modulus_GPa": 109, "poisson_ratio": 0.29, "elastically_stable": true, "elastic_constants_GPa": {"C11": 139, "C12": 60.4, "C44": 44.1}, "density_g_per_cm3": 8.98, "hydrostatic_bulk_modulus_GPa": 86.5, "bulk_modulus_bounds_GPa": [86.5, 86.5], "shear_modulus_bounds_GPa": [42.0, 42.1], "universal_anisotropy_index": 0.01, "bulk_over_shear_modulus": 2.06, "young_moduli_along_x_y_z_GPa": [102, 102, 102], "linear_compressibilities_along_x_y_z_per_TPa": [3.85, 3.85, 3.85], "longitudinal_sound_speed_km_per_s": 3.98, "transverse_sound_speed_km_per_s": 2.16, "mean_sound_speed_km_per_s": 2.41, "debye_temperature_K": 246, "minimum_lattice_thermal_conductivity_W_per_m_K": 0.54}, "structure": {"cell": {"a": 6.686}, "sites": [["Y", "4a", 0, 0, 0], ["Pd", "4c", 0.25, 0.25, 0.25], ["Bi", "4b", 0.5, 0.5, 0.5]], "relaxed_in": "r²SCAN", "starting_structure": "a calculated one from the Materials Project"}, "ground_state": {"method": "r²SCAN", "program": "dft", "energy_above_hull_meV_per_atom": 0, "magnetic_order": "none"}, "run_times": {"this_property": ["r²SCAN relaxation in a fixed cell for the elastic constants, 2 runs (3 atoms, 16×16×16 k-mesh, 3 steps): 22 to 38 s each on 16 vCPUs."]}}